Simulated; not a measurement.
{"formula": "Ti5NiSb2", "space_group": "I4/mcm", "property": "orbital make-up of the electronic states", "method": {"name": "r²SCAN, with Löwdin's projections of the states", "program": "our DFT code", "known_error": "In our tests on 61 crystals, our DFT code and VASP agreed within 0.05 eV on a centre and 1 point on a share nine times in ten, but another choice of orbitals often changes a share by 10 to 60% of itself, and typically moves a centre by 0.1 eV, or by 0.3 for an early metal's d and 0.7 for a metal's p."}, "notes": ["Our DFT code projects the states on free atoms' orbitals, made orthogonal by Löwdin's method, and our own script averages over energy, so counts and shares are approximate.", "A shell's centre is the mean energy of the middle 80% of its filled states, over all its element's atoms, and its marks are the means around their 10% and 90% points. Its count includes its share of the bonds, so a formally empty shell has one too.", "Energies are from the Fermi level, and states are counted down to −12 eV, or −17 for Ti 3d, Sb 5s and Sb 5p. A shell may have gaps between its marks, so its centre is a mean and needn't be a level. Weight in a distant band can pull a mark far out, and the centre too.", "Densities of states are of both spins, and are converged to about 5%, except beside narrow peaks and in dips. Those at the Fermi level are averaged over about 0.1 eV, so beside a steep edge they take in its tail.", "The rest of the states lies in shells that aren't named, such as most elements' outer s, or in no orbital, as between the atoms. Most metals' empty p shells aren't projected on, so their neighbours' counts and shares take in part of that weight.", "These states are calculated without spin–orbit coupling, which would split Sb 5p."], "caution": "The crystal's structure or ground state is in some doubt; see the notes after the results.", "values": {"filled_shells": {"Ti 3d": {"electrons_per_atom": 3.0, "centre_eV": -1.54, "lower_mark_eV": -4.2, "upper_mark_eV": -0.2}, "Ni 3d": {"electrons_per_atom": 8.7, "centre_eV": -2.52, "lower_mark_eV": -3.4, "upper_mark_eV": -1.3}, "Sb 5s": {"electrons_per_atom": 1.5, "centre_eV": -10.5, "lower_mark_eV": -11.4, "upper_mark_eV": -7.8}, "Sb 5p": {"electrons_per_atom": 3.8, "centre_eV": -3.87, "lower_mark_eV": -5.6, "upper_mark_eV": -2.0}}, "states_at_the_fermi_level_per_eV_per_atom": 0.9, "mean_states_per_eV_per_atom_in_ranges_from_the_fermi_level": {"−1.5 to 0 eV": 0.95, "−0.3 to 0 eV": 1.02, "0 to 0.3 eV": 0.93, "0 to 1.5 eV": 0.97}, "shares_at_the_fermi_level_percent": {"Ti 3d": 81, "Ni 3d": 8, "Sb 5p": 2, "the rest": 8}, "states_at_the_fermi_level_per_eV_per_atom_of_its_element": {"Ti 3d": 1.17, "Ni 3d": 0.58, "Sb 5s": 0.01, "Sb 5p": 0.084}}, "structure": {"cell": {"a": 10.415, "c": 5.09}, "sites": [["Ti", "4b", 0, 0.5, 0.25], ["Ti", "16k", 0.0711, 0.2061, 0], ["Ni", "4a", 0, 0, 0.25], ["Sb", "8h", 0.1639, 0.6639, 0]], "relaxed_in": "r²SCAN", "starting_structure": "a calculated one, made by putting other elements into a structure from the Materials Project or the Crystallography Open Database and relaxing it with the learned potential PET-OMat"}, "ground_state": {"method": "r²SCAN", "program": "our DFT code", "energy_above_hull_meV_per_atom": 15, "magnetic_order": "ferromagnetic"}, "notes_on_the_results": {"notes": ["Within 1.5 eV of the Fermi level the density of states, per eV and atom and averaged over about 0.1 eV, is highest (1.24) at the upper end of that range. Within 1.5 eV of the Fermi level it is lowest (0.53) at −1.40 eV.", "The remaining notes are on the crystal's structure and ground state.", "DFT often gives a metal weak moments that the real one lacks, so this one's may not be real."]}, "run_times": {"this_property": ["Our DFT code, r²SCAN single point with density of states, 2 runs (16 atoms, 14×14×14 k-mesh for the density of states, spin-polarised): 2.5 min (8×8×8 k-mesh) and 5.1 min (12×12×12 k-mesh) on 16 vCPUs (AMD EPYC)."]}}